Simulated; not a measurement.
{"formula": "Fe2Ni9Au", "space_group": "P4/mmm", "property": "Mössbauer parameters", "of": {"nucleus": "197Au"}, "method": {"name": "r²SCAN", "program": "dft", "known_error": "Those of linear gold(I) were 11 to 38% too small, and those of square-planar gold(III) up to 1.9 mm/s off, most of all where the measured one is near zero. These runs use the DFT code's usual PAW data, as the ground state did."}, "notes": ["The hyperfine field rests on the calculated magnetic order, leaves out its orbital and dipolar parts, which can be as large, and isn't given as a value. It has hardly been tested at this nucleus, and may be several times off.", "Spin–orbit coupling is left out, which can move the gradients at and beside Au. In our tests it moved some heavy elements' by next to nothing, and Bi's in Bi₂Se₃ by over half.", "The gradients are those of the magnetic state, whose order, uneven filling of the orbitals or slight distortion can give a site a gradient or an asymmetry that the structure's symmetry forbids.", "The line was fitted to shifts from −1.47 to +2.45 mm/s, so one outside that range may be further off.", "The remaining notes are on the crystal's structure and ground state.", "r²SCAN puts the magnetic metals Cr, Fe and Co too low in energy beside many of their compounds, so one that has been made can seem unstable, most of all where that element is among its competing phases.", "r²SCAN can give a metal moments that are too large, or that the real one lacks, and can choose the wrong order."], "caution": "Some of these results are doubtful; see the notes after them.", "values": {"sites": {"Au": {"isomer_shift_mm_per_s": null, "quadrupole_splitting_mm_per_s": 0.02, "contact_hyperfine_field_T": null}}}, "structure": {"cell": {"a": 3.57, "c": 10.664}, "sites": [["Fe", "2g", 0, 0, 0.3367], ["Ni", "1c", 0.5, 0.5, 0], ["Ni", "2e", 0, 0.5, 0.5], ["Ni", "2h", 0.5, 0.5, 0.339], ["Ni", "4i", 0, 0.5, 0.1797], ["Au", "1a", 0, 0, 0]], "relaxed_in": "r²SCAN", "starting_structure": "a guess, made by putting other elements into a known structure and scaling its cell"}, "ground_state": {"method": "r²SCAN", "program": "dft", "energy_above_hull_meV_per_atom": 35, "magnetic_order": "ferromagnetic"}, "notes_on_the_results": {"notes": ["The parameters are for atoms at rest. Velocities are for the γ ray of 77.3 keV. The splitting has the sign of eQVzz, for the ground level's tabulated quadrupole moment Q of +547 mb (Stone, IAEA, INDC(NDS)-0833, 2021).", "At Au the isomer shift comes out as +3.67 mm/s.", "At Au, a coarser mesh of k-points changes the quadrupole splitting by 0.02 mm/s.", "So its gradient, in 10²¹ V/m², isn't given as a value: Vzz = +0.23 along c and η = 0.", "At Au the calculation gives a contact hyperfine field of −64.3 T, counted as positive along the crystal's net spin moment.", "By Löwdin's projections in the DFT code, Au's d orbitals hold 9.65 electrons, and dxy + dx²−y² − (dxz + dyz)/2 − dz² is −0.01, with z along the axis of Vzz. These counts move charge from anions to cations, so they compare only between sites with like neighbours, and to about 0.03 electron. A positive imbalance makes Vzz more positive, but uneven p orbitals, which aren't counted, often outweigh it.", "The isomer shift is against a source in Pt, from the density at the nucleus by a straight line that is fitted to the measured shifts of 12 sites. It misses those by nearly a fifth of their range, so the shift isn't given as a value."]}, "run_times": {"this_property": ["r²SCAN single point with electric field gradients, 3 runs (12 atoms, 1,296 k-points, spin-polarised): 43 to 82 s each on 16 vCPUs (Intel Xeon), summing to 3.0 min.", "r²SCAN search for the lowest filling of the orbitals with electric field gradients (12 atoms, 1,296 k-points, spin-polarised): 3.9 min on 16 vCPUs (Intel Xeon).", "r²SCAN single point with electric field gradients on a coarser k-mesh as a check (12 atoms, 726 k-points, spin-polarised): 1.7 min on 4 vCPUs (Intel Xeon).", "r²SCAN single point (12 atoms, 726 k-points, spin-polarised): 1.8 min on 16 vCPUs (Intel Xeon).", "Together these used 2.4 vCPU-hours."]}}